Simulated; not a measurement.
{"formula": "CuInS2", "space_group": "P-4m2", "property": "point defect", "of": {"defect": "In on Cu's site"}, "method": {"name": "HSE06 supercell at one k-point, with the atoms relaxed from where r²SCAN left them after a search in PBEsol, and corrected for its size, with r²SCAN's changes of energy in a larger supercell of 96 atoms", "program": "VASP 6.6.1, with our DFT code for the band gap and the permittivities, and pydefect 0.10.1 for the correction", "known_error": "This sort of defect wasn't checked systematically, but donors' levels deeper than 0.1 eV were 0.3 eV from measured ones on average, and anion vacancies' 0.5 eV; those tests had no larger supercell and no relaxation in the hybrid."}, "notes": ["Only the nearest neighbours are listed, so longer bonds may be left out.", "A shallow level's depth isn't the hybrid's own, since the model takes its mass and permittivity from the study in r²SCAN.", "The remaining notes are on the crystal's structure and ground state.", "r²SCAN puts Cu's and Ag's filled d levels too high, so such a compound's gap is typically 0.6 to 1.1 eV too narrow, and can close."], "caution": "Some of these results are doubtful; see the notes after them.", "structure": {"cell": {"a": 3.932, "c": 5.49}, "sites": [["Cu", "1a", 0, 0, 0], ["In", "1c", 0.5, 0.5, 0.5], ["S", "2g", 0, 0.5, 0.2222]], "relaxed_in": "r²SCAN", "starting_structure": "a calculated one from the Open Quantum Materials Database"}, "values": {"host_band_gap_eV": 1.19, "stable_charges": [2, 1, 0], "further_charges_may_be_stable": true, "transition_levels": [{"charges": "+2/+1", "above_valence_band_eV": 1.15, "below_conduction_band_eV": 0.04, "kind": "shallow donor"}, {"charges": "+1/0", "above_valence_band_eV": 1.18, "below_conduction_band_eV": 0.01, "kind": "shallow donor"}]}, "ground_state": {"method": "r²SCAN", "program": "our DFT code", "energy_above_hull_meV_per_atom": 0, "magnetic_order": "none"}, "notes_on_the_results": {"notes": ["Charges from +2 to 0 were calculated, in a supercell of 48 atoms whose images lie 10.4 Å apart. There, at one mean-value k-point, away from Γ, VASP relaxed twelve defect structures with PBEsol, and then, with r²SCAN, the best at each charge that the defect held. A relaxation stops, often at its first step in the second functional, once it is predicted to gain under 4 meV more in the first or 8 meV in the second, and that gain is counted. One that runs out of steps may have up to 50 meV left. The size correction (after Kumagai and Oba) uses a static permittivity of 11.7 to 12.3 by axis. Across a direct gap of only 0.32 eV that permittivity may be too large, and so the correction too small.", "VASP then relaxed the perfect cell and three of the defect's structures in HSE06, on the same lattice. The perfect cell's atoms moved by up to 0.04 Å, which gained 0.12 eV, and the defect's structures were given the same moves beforehand. The valence-band top is the perfect cell's highest level, moved by r²SCAN's step from its k-point to the true top. The gap of 1.19 eV is HSE06's by our DFT code on r²SCAN's structure, plus the 0.07 eV by which relaxing widened it at the cell's k-point.", "With r²SCAN, VASP also relaxed the states that are stable or nearly so in a larger supercell, of 96 atoms whose images lie 13.5 Å apart, and corrected them likewise. That changed their energies by +0.02 eV at +2. HSE06 wasn't run in that cell, and its energies at those charges are given the same changes.", "As the Fermi level rises through the gap, the defect's charge goes from +2 to +1, then 0. (+2/+1) is shallow: no deeper state of its electron was found, and a hydrogen-like model with a calculated band mass of 0.12 free-electron masses binds it by roughly 0.045 eV. (+1/0) is shallow: no deeper state of its electron was found, and a hydrogen-like model with a calculated band mass of 0.12 free-electron masses binds it by roughly 0.011 eV. No negative state was found to be stable in the gap.", "Counting from the valence-band top, the study from r²SCAN's energies, in HSE06's gap of 1.12 eV on r²SCAN's structure, has (+2/+1) shallow, about 0.045 eV from the conduction-band bottom by a hydrogen-like model; (+1/0) shallow, about 0.011 eV from the conduction-band bottom by a hydrogen-like model.", "At a charge of +2, it has 4 S at 2.47 Å, where Cu had 4 S at 2.33 Å.", "At a charge of 0 it can rearrange, but the best such structure that was found misses being stable by 0.40 eV where it comes nearest: it has 4 S at 2.66 to 2.93 Å and 2 In at 3.24 Å, where Cu had 4 S at 2.33 Å, and lies 0.8 Å off the site.", "The defect's own relaxation in HSE06 gained 0.03 eV at +2, 0.01 eV at +1 and 0.02 eV at 0.", "No run was made at a negative charge, since the search stops where PBEsol shows no level of the defect's own for more electrons, so such a state isn't ruled out.", "Another form of this crystal is 1 meV per atom lower, so this one may be unstable to a distortion that this supercell can't hold."]}, "run_times": {"this_property": ["Our DFT code, r²SCAN single point (4 atoms, 96 k-points): 11 s on 4 vCPUs (AMD EPYC 7R43).", "Our DFT code, HSE06 single point with band energies (4 atoms, 245 k-points, bands at 4 k-points): 37 s on 16 vCPUs (AMD EPYC).", "Our DFT code, r²SCAN single point with band energies (4 atoms, 216 k-points, bands at 4 k-points): 7 s on 4 vCPUs (AMD EPYC).", "Our DFT code, r²SCAN DFPT Γ-point phonons, permittivity and Born charges with their ground state (4 atoms, 490 k-points, 5,415-point k-mesh for the density and further k-points of its own for the field's response): 2.0 min on 4 vCPUs (Intel Xeon Platinum 8488C).", "pydefect, finite-size charge corrections, 15 runs: 2 to 3 s each on 4 vCPUs, summing to 36 s.", "Its runs, timed or not, include those on the perfect crystal, and the semilocal search for the defect's structures."]}}